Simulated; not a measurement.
{"material": "YIr on H-terminated diamond(001)", "family": "contacts to diamond", "design": {"semiconductor": "diamond", "face": "(001)", "contact": "YIr", "termination": "H"}, "name": "YIr on H-terminated diamond(001)", "semiconductor": "diamond", "semiconductor_face": "(001)", "contact": "YIr", "contact_structure": "relaxed from COD 1523282", "contact_space_group": "Pm-3m", "spin": "none, so any magnetic order is left out", "terminating_element": "H", "segregated_element": null, "method": "Periodic cells of alternating semiconductor and contact, each with two interfaces and its own orientation of the contact, which takes the strain. The learned potential PET-MAD chose each cell's endings and arrangement. Our DFT code then relaxed all but the semiconductor's middle in r²SCAN (PAW, 480 eV). A barrier joins r²SCAN's Fermi level to the bulk's HSE06 band edges through the electrostatic potential in that middle, with spin–orbit coupling in the valence edge. It and the interface energy are means of the cell's two interfaces. The interface energy is against the bulk semiconductor and the strained contact, whose strain energy is the learned potential's, at the chemical potentials given, which are in the middle of any range that is left free, and against the pure element for any added atoms. That with no reservoir has each cell at the potentials that favour it least, of those that the two crystals allow. A relaxation has settled once its forces are under 0.12 eV/Å and the next step promises under 0.03 eV, or once they are under 0.35 eV/Å and two steps have gained under 0.03 eV.", "check_against_measurements": {"summary": "This method failed its comparison with measurements on such contacts. Against published hole barriers of 38 contacts on bare or terminated diamond, it was 0.62 eV off (root mean square), and 0.31 eV too high on average. The difference between two contacts or terminations was 0.66 eV off, which ties with the 0.67 eV of predicting none. Compounds and interface energies are unchecked. That comparison came before terminated faces were made to keep their order, and a rerun of most of those cases was no better. The calculated gap is 5.30 eV, against a measured 5.47 (as quoted by Baumann and Nemanich, Journal of Applied Physics 83, 2072, 1998). So these values are this method's, and aren't known to be a real contact's.", "properties": {}}, "notes": ["every interface is clean and at 0 K; the search lets the outer 3 to 4 Å of each crystal mix, which for a reactive metal can take up most or all of the contact, as that may be only 11 Å thick", "the search is short and can miss the lowest arrangement, and the barriers have no image lowering or band bending", "the k-mesh is shifted to leave out the zone's centre, so states at a band's very edge aren't sampled; a negative barrier means that the Fermi level lies in the band, and its size is rough", "VASP supplied the band edges' small steps from the k-mesh to the true extrema, and the spin–orbit shift", "each face has one terminating atom for each of its outer atoms, and the search favoured arrangements that keep that layer on it under the contact"], "electron_barrier_eV": 3.46, "hole_barrier_eV": 1.83, "hse06_band_gap_eV": 5.3, "interface_energy_J_per_m2": 1.33, "interface_energy_with_no_reservoir_J_per_m2": 1.74, "values_are": "means over the cells", "cells_without_a_result": 0, "barrier_standard_error_eV": 0.34, "barrier_standard_error_is": "from these cells' scatter", "chemical_potentials_against_the_elements_eV": {"C": 0.0, "Y": -0.88, "Ir": -0.88}, "cells": [{"contact_face": "(100)", "contact_strains_percent": [4.2, 4.2], "area_angstrom2": 25.4, "formula": "C88H8Ir8Y10", "electron_barrier_eV": 3.12, "hole_barrier_eV": 2.18, "interface_energy_J_per_m2": 1.21, "k_mesh": [6, 6, 1], "largest_force_eV_per_angstrom": 0.208, "relaxation_settled": true, "thickest_mixed_layer_angstrom": 0.0, "contact_atoms": 18, "contact_atoms_over_3.6_angstrom_from_the_semiconductors": 18, "structure_from_the_learned_potential": {"lattice_angstrom": [[5.035, 0.0, 0.0], [0.0, 5.035, 0.0], [2.529, -1.29, 38.17]], "species": ["Y", "Y", "Ir", "Ir", "Y", "Y", "H", "H", "H", "H", "C", "C", "C", "C", "C", "C", "C", "C", "C", "C", "C", "C", "C", "C", "C", "C", "C", "C", "C", "C", "C", "C", "C", "C", "C", "C", "C", "C", "C", "C", "C", "C", "C", "C", "C", "C", "C", "C", "C", "C", "C", "C", "C", "C", "C", "C", "C", "C", "C", "C", "C", "C", "C", "C", "C", "C", "C", "C", "C", "C", "C", "C", "C", "C", "C", "C", "C", "C", "C", "C", "C", "C", "C", "C", "C", "C", "C", "C", "C", "C", "C", "C", "C", "C", "C", "C", "C", "C", "H", "H", "H", "H", "Y", "Y", "Ir", "Ir", "Y", "Y", "Ir", "Ir", "Y", "Y", "Ir", "Ir"], "cartesian_positions_angstrom": [[2.527, 0.027, -16.26], [0.009, 2.544, -16.241], [2.527, 2.543, -14.432], [0.009, 0.026, -14.423], [2.528, 0.025, -13.048], [0.01, 2.543, -12.995], [2.528, 1.299, -10.726], [2.526, 3.722, -10.732], [5.047, 3.835, -10.701], [0.018, 1.206, -10.703], [5.044, 3.329, -9.709], [5.046, 1.706, -9.711], [2.524, 1.71, -9.697], [2.525, 3.32, -9.7], [1.268, 3.685, -8.903], [3.786, 1.35, -8.907], [3.783, 3.684, -8.907], [1.266, 1.349, -8.903], [3.784, -0.002, -8.097], [1.259, 5.036, -8.094], [1.26, 2.517, -7.913], [3.784, 2.517, -7.916], [5.039, 0.001, -7.169], [2.524, 0.003, -7.172], [2.523, 2.52, -7.067], [5.039, 2.518, -7.061], [2.522, 3.795, -6.229], [5.039, 3.794, -6.228], [5.04, 1.242, -6.226], [2.52, 1.247, -6.228], [1.262, 3.792, -5.342], [3.78, 1.248, -5.34], [3.781, 3.792, -5.339], [1.263, 1.245, -5.337], [1.257, 2.521, -4.456], [3.778, 2.519, -4.453], [3.777, 0.003, -4.444], [1.258, -0.001, -4.444], [2.518, 2.518, -3.561], [2.518, 0.0, -3.561], [0.0, 2.518, -3.561], [0.0, 0.0, -3.561], [2.518, 3.777, -2.67], [2.518, 1.259, -2.67], [0.0, 3.777, -2.67], [0.0, 1.259, -2.67], [3.777, 1.259, -1.78], [3.777, 3.777, -1.78], [1.259, 1.259, -1.78], [1.259, 3.777, -1.78], [3.777, 2.518, -0.89], [3.777, 5.036, -0.89], [1.259, 2.518, -0.89], [1.259, 5.036, -0.89], [0.0, 0.0, 0.0], [0.0, 2.518, 0.0], [2.518, 0.0, 0.0], [2.518, 2.518, 0.0], [0.0, 1.259, 0.89], [0.0, 3.777, 0.89], [2.518, 1.259, 0.89], [2.518, 3.777, 0.89], [1.259, 3.777, 1.78], [1.259, 1.259, 1.78], [3.777, 3.777, 1.78], [3.777, 1.259, 1.78], [1.259, 0.0, 2.67], [1.259, 2.518, 2.67], [3.777, 0.0, 2.67], [3.777, 2.518, 2.67], [2.518, 2.518, 3.561], [2.518, 0.0, 3.561], [5.036, 2.518, 3.561], [5.036, 0.0, 3.561], [5.032, 1.246, 4.448], [2.517, 3.789, 4.452], [2.513, 1.246, 4.449], [5.032, 3.79, 4.454], [3.773, 3.793, 5.342], [3.774, 1.249, 5.34], [1.258, 3.788, 5.342], [1.254, 1.245, 5.336], [1.255, 2.513, 6.18], [3.776, 2.523, 6.18], [3.772, 0.003, 6.279], [1.252, 5.038, 6.282], [2.513, 2.515, 7.03], [5.034, 2.52, 7.032], [5.029, 5.043, 7.205], [2.515, -0.002, 7.206], [5.031, 1.355, 8.02], [2.515, 3.685, 8.014], [5.028, 3.692, 8.019], [2.512, 1.345, 8.019], [3.769, 1.72, 8.815], [1.256, 1.706, 8.823], [3.773, 3.339, 8.825], [1.252, 3.322, 8.81], [1.297, 3.779, 9.822], [1.215, 1.25, 9.835], [3.811, 1.255, 9.824], [3.726, 3.796, 9.838], [2.524, 1.252, 12.16], [5.042, 3.776, 12.16], [5.041, 1.253, 13.567], [2.524, 3.777, 13.568], [2.53, 1.256, 15.391], [0.013, 3.774, 15.39], [2.531, 3.774, 17.002], [0.014, 1.255, 17.002], [0.017, 3.772, 18.653], [2.535, 1.254, 18.659], [2.536, 3.772, 20.312], [0.018, 1.254, 20.31]]}, "structure_relaxed_in_r2scan": {"lattice_angstrom": [[5.035, 0.0, 0.0], [0.0, 5.035, 0.0], [2.512, -1.26, 39.563]], "species": ["Y", "Y", "Ir", "Ir", "Y", "Y", "H", "H", "H", "H", "C", "C", "C", "C", "C", "C", "C", "C", "C", "C", "C", "C", "C", "C", "C", "C", "C", "C", "C", "C", "C", "C", "C", "C", "C", "C", "C", "C", "C", "C", "C", "C", "C", "C", "C", "C", "C", "C", "C", "C", "C", "C", "C", "C", "C", "C", "C", "C", "C", "C", "C", "C", "C", "C", "C", "C", "C", "C", "C", "C", "C", "C", "C", "C", "C", "C", "C", "C", "C", "C", "C", "C", "C", "C", "C", "C", "C", "C", "C", "C", "C", "C", "C", "C", "C", "C", "C", "C", "H", "H", "H", "H", "Y", "Y", "Ir", "Ir", "Y", "Y", "Ir", "Ir", "Y", "Y", "Ir", "Ir"], "cartesian_positions_angstrom": [[2.528, -0.002, -17.056], [0.01, 2.515, -17.055], [2.528, 2.515, -15.267], [0.01, -0.002, -15.269], [2.528, -0.002, -13.854], [0.011, 2.515, -13.849], [2.521, 1.291, -10.727], [2.52, 3.746, -10.734], [5.04, 3.758, -10.728], [0.004, 1.261, -10.733], [5.038, 3.321, -9.722], [5.038, 1.699, -9.727], [2.52, 1.708, -9.714], [2.52, 3.327, -9.721], [1.261, 3.682, -8.913], [3.782, 1.345, -8.912], [3.779, 3.681, -8.912], [1.259, 1.346, -8.914], [3.777, -0.005, -8.104], [1.262, 5.031, -8.106], [1.263, 2.514, -7.921], [3.778, 2.513, -7.919], [5.039, -0.004, -7.182], [2.519, -0.003, -7.176], [2.52, 2.515, -7.066], [5.039, 2.512, -7.071], [2.52, 3.788, -6.229], [5.036, 3.787, -6.234], [5.037, 1.238, -6.232], [2.519, 1.241, -6.23], [1.259, 3.789, -5.342], [3.779, 1.243, -5.341], [3.78, 3.788, -5.341], [1.26, 1.243, -5.342], [1.259, 2.515, -4.456], [3.776, 2.516, -4.456], [3.776, -0.002, -4.446], [1.258, -0.002, -4.447], [2.518, 2.518, -3.561], [2.518, 0.0, -3.561], [0.0, 2.518, -3.561], [0.0, 0.0, -3.561], [2.518, 3.777, -2.67], [2.518, 1.259, -2.67], [0.0, 3.777, -2.67], [0.0, 1.259, -2.67], [3.777, 1.259, -1.78], [3.777, 3.777, -1.78], [1.259, 1.259, -1.78], [1.259, 3.777, -1.78], [3.777, 2.518, -0.89], [3.777, 5.036, -0.89], [1.259, 2.518, -0.89], [1.259, 5.036, -0.89], [0.0, 0.0, 0.0], [0.0, 2.518, 0.0], [2.518, 0.0, 0.0], [2.518, 2.518, 0.0], [0.0, 1.259, 0.89], [0.0, 3.777, 0.89], [2.518, 1.259, 0.89], [2.518, 3.777, 0.89], [1.259, 3.777, 1.78], [1.259, 1.259, 1.78], [3.777, 3.777, 1.78], [3.777, 1.259, 1.78], [1.259, 0.0, 2.67], [1.259, 2.518, 2.67], [3.777, 0.0, 2.67], [3.777, 2.518, 2.67], [2.518, 2.518, 3.561], [2.518, 0.0, 3.561], [5.036, 2.518, 3.561], [5.036, 0.0, 3.561], [5.034, 1.245, 4.451], [2.518, 3.79, 4.451], [2.518, 1.245, 4.452], [5.035, 3.79, 4.452], [3.777, 3.789, 5.34], [3.776, 1.246, 5.341], [1.259, 3.79, 5.339], [1.258, 1.245, 5.339], [1.258, 2.517, 6.175], [3.775, 2.518, 6.176], [3.775, -0.0, 6.283], [1.257, 5.035, 6.283], [2.517, 2.52, 7.026], [5.034, 2.515, 7.026], [5.034, 5.034, 7.21], [2.516, 0.002, 7.21], [5.033, 1.348, 8.019], [2.519, 3.687, 8.02], [5.032, 3.685, 8.018], [2.517, 1.351, 8.02], [3.774, 1.709, 8.826], [1.258, 1.706, 8.825], [3.777, 3.328, 8.828], [1.256, 3.326, 8.824], [1.264, 3.752, 9.837], [1.248, 1.285, 9.84], [3.779, 1.285, 9.839], [3.772, 3.757, 9.84], [2.524, 1.255, 12.845], [5.042, 3.772, 12.845], [5.041, 1.255, 14.254], [2.524, 3.773, 14.254], [2.523, 1.255, 16.048], [0.005, 3.773, 16.048], [2.523, 3.772, 17.64], [0.005, 1.256, 17.64], [0.005, 3.773, 19.275], [2.523, 1.255, 19.275], [2.523, 3.772, 20.905], [0.005, 1.255, 20.906]]}}, {"contact_face": "(110)", "contact_strains_percent": [4.2, -1.7], "area_angstrom2": 50.7, "formula": "C168H16Ir16Y18", "electron_barrier_eV": 3.8, "hole_barrier_eV": 1.49, "interface_energy_J_per_m2": 1.45, "rough_electron_barriers_at_the_semiconductors_upper_and_lower_faces_from_the_field_in_its_middle_eV": [3.74, 3.87], "k_mesh": [6, 4, 1], "largest_force_eV_per_angstrom": 0.218, "relaxation_settled": true, "thickest_mixed_layer_angstrom": 0.0, "contact_atoms": 34, "contact_atoms_over_3.6_angstrom_from_the_semiconductors": 34, "structure_from_the_learned_potential": {"lattice_angstrom": [[5.035, 0.0, 0.0], [0.0, 10.071, 0.0], [0.052, -3.31, 36.468]], "species": ["Y", "Y", "Y", "Ir", "Ir", "Ir", "Ir", "Ir", "Y", "Y", "Y", "H", "H", "H", "H", "H", "H", "H", "H", "C", "C", "C", "C", "C", "C", "C", "C", "C", "C", "C", "C", "C", "C", "C", "C", "C", "C", "C", "C", "C", "C", "C", "C", "C", "C", "C", "C", "C", "C", "C", "C", "C", "C", "C", "C", "C", "C", "C", "C", "C", "C", "C", "C", "C", "C", "C", "C", "C", "C", "C", "C", "C", "C", "C", "C", "C", "C", "C", "C", "C", "C", "C", "C", "C", "C", "C", "C", "C", "C", "C", "C", "C", "C", "C", "C", "C", "C", "C", "C", "C", "C", "C", "C", "C", "C", "C", "C", "C", "C", "C", "C", "C", "C", "C", "C", "C", "C", "C", "C", "C", "C", "C", "C", "C", "C", "C", "C", "C", "C", "C", "C", "C", "C", "C", "C", "C", "C", "C", "C", "C", "C", "C", "C", "C", "C", "C", "C", "C", "C", "C", "C", "C", "C", "C", "C", "C", "C", "C", "C", "C", "C", "C", "C", "C", "C", "C", "C", "C", "C", "C", "C", "C", "C", "C", "C", "C", "C", "C", "C", "C", "C", "C", "C", "C", "C", "C", "C", "H", "H", "H", "H", "H", "H", "H", "H", "Y", "Y", "Y", "Ir", "Ir", "Ir", "Ir", "Ir", "Y", "Y", "Y", "Y", "Ir", "Y", "Ir", "Y", "Ir", "Y", "Ir", "Y", "Ir", "Y", "Ir"], "cartesian_positions_angstrom": [[-0.014, 0.437, -13.806], [-0.016, 7.137, -13.808], [-0.013, 3.786, -13.803], [2.504, 2.128, -13.718], [2.502, 5.447, -13.719], [2.5, 8.823, -13.662], [-0.021, 5.496, -11.604], [-0.015, 2.077, -11.601], [2.505, 0.542, -11.461], [2.5, 7.029, -11.461], [2.509, 3.786, -11.323], [1.22, 2.53, -8.947], [3.811, -0.003, -8.944], [3.829, 5.022, -8.949], [1.217, 5.022, -8.945], [1.224, 7.555, -8.946], [3.809, 7.549, -8.944], [1.223, 10.071, -8.949], [3.832, 2.531, -8.944], [1.262, 2.968, -7.935], [1.256, 8.005, -7.939], [3.779, 9.62, -7.936], [3.784, 4.584, -7.936], [1.26, 4.58, -7.933], [1.257, 9.621, -7.941], [3.775, 8.002, -7.939], [3.782, 2.971, -7.933], [2.516, 9.98, -7.134], [2.522, 4.939, -7.134], [5.034, 7.647, -7.129], [0.001, 9.978, -7.127], [2.515, 7.642, -7.135], [5.04, 4.942, -7.125], [0.005, 2.614, -7.124], [2.522, 2.611, -7.13], [0.001, 6.294, -6.316], [2.517, 1.26, -6.316], [-0.001, 1.26, -6.314], [2.52, 6.29, -6.32], [-0.001, 8.812, -6.142], [2.52, 8.811, -6.145], [0.005, 3.779, -6.135], [2.518, 3.776, -6.14], [3.778, 6.296, -5.39], [3.776, 1.258, -5.389], [1.261, 6.292, -5.388], [1.258, 1.259, -5.387], [1.258, 8.81, -5.296], [3.778, 8.812, -5.291], [3.778, 3.778, -5.294], [1.262, 3.777, -5.287], [3.776, 7.542, -4.447], [3.775, 2.509, -4.45], [3.777, 0.01, -4.448], [3.777, 5.046, -4.451], [1.259, 5.044, -4.446], [1.259, 7.543, -4.452], [1.26, 0.007, -4.452], [1.26, 2.509, -4.448], [2.518, 7.553, -3.561], [2.518, 0.0, -3.561], [2.518, 2.518, -3.561], [2.518, 5.036, -3.561], [0.0, 7.553, -3.561], [0.0, 0.0, -3.561], [0.0, 2.518, -3.561], [5.036, 5.036, -3.561], [2.518, 8.812, -2.67], [2.518, 1.259, -2.67], [2.518, 3.777, -2.67], [2.518, 6.294, -2.67], [0.0, 8.812, -2.67], [0.0, 1.259, -2.67], [5.036, 3.777, -2.67], [5.036, 6.294, -2.67], [3.777, 6.294, -1.78], [3.777, 8.812, -1.78], [3.777, 1.259, -1.78], [3.777, 3.777, -1.78], [1.259, 6.294, -1.78], [1.259, 8.812, -1.78], [1.259, 1.259, -1.78], [1.259, 3.777, -1.78], [3.777, 7.553, -0.89], [3.777, 10.071, -0.89], [3.777, 2.518, -0.89], [3.777, 5.036, -0.89], [1.259, 7.553, -0.89], [1.259, 10.071, -0.89], [1.259, 2.518, -0.89], [1.259, 5.036, -0.89], [0.0, 5.036, 0.0], [0.0, 7.553, 0.0], [0.0, 0.0, 0.0], [0.0, 2.518, 0.0], [2.518, 5.036, 0.0], [2.518, 7.553, 0.0], [2.518, 0.0, 0.0], [2.518, 2.518, 0.0], [0.0, 6.294, 0.89], [0.0, 8.812, 0.89], [0.0, 1.259, 0.89], [5.036, 3.777, 0.89], [2.518, 6.294, 0.89], [2.518, 8.812, 0.89], [2.518, 1.259, 0.89], [2.518, 3.777, 0.89], [1.259, 3.777, 1.78], [1.259, 6.294, 1.78], [1.259, 8.812, 1.78], [1.259, 1.259, 1.78], [3.777, 3.777, 1.78], [3.777, 6.294, 1.78], [3.777, 8.812, 1.78], [3.777, 1.259, 1.78], [1.259, 5.036, 2.67], [1.259, 7.553, 2.67], [1.259, 0.0, 2.67], [1.259, 2.518, 2.67], [3.777, 5.036, 2.67], [3.777, 7.553, 2.67], [3.777, 0.0, 2.67], [3.777, 2.518, 2.67], [2.518, 2.518, 3.561], [2.518, 5.036, 3.561], [2.518, 7.553, 3.561], [2.518, 0.0, 3.561], [5.036, 2.518, 3.561], [5.036, 5.036, 3.561], [5.036, 7.553, 3.561], [0.0, 0.0, 3.561], [2.517, 1.257, 4.441], [2.521, 3.777, 4.442], [2.519, 6.295, 4.444], [2.52, 8.812, 4.442], [0.004, 3.777, 4.453], [5.035, 1.259, 4.452], [5.036, 6.294, 4.455], [0.001, 8.811, 4.455], [1.273, 1.258, 5.334], [3.766, 3.777, 5.336], [1.277, 3.777, 5.336], [1.274, 6.295, 5.339], [3.761, 1.26, 5.336], [3.763, 6.295, 5.338], [3.763, 8.811, 5.338], [1.276, 8.812, 5.337], [1.274, 5.036, 6.226], [1.278, 0.001, 6.225], [3.762, 2.519, 6.224], [3.765, 5.036, 6.225], [1.276, 2.517, 6.222], [3.762, 7.552, 6.228], [3.764, -0.001, 6.226], [1.275, 7.553, 6.227], [5.037, 2.519, 7.059], [0.003, 0.0, 7.063], [5.036, 5.037, 7.065], [5.038, 7.552, 7.065], [2.519, 5.036, 7.166], [2.518, 2.521, 7.166], [2.52, -0.001, 7.169], [2.517, 7.554, 7.17], [5.04, 1.261, 7.91], [-0.002, 3.777, 7.913], [5.039, 8.812, 7.915], [5.036, 6.294, 7.92], [2.52, 3.778, 8.091], [2.518, 8.812, 8.095], [2.522, 1.261, 8.089], [2.518, 6.296, 8.098], [3.867, 3.774, 8.903], [1.169, 1.266, 8.899], [3.872, 8.818, 8.903], [1.166, 3.774, 8.901], [3.874, 1.263, 8.898], [1.166, 8.816, 8.904], [3.87, 6.292, 8.914], [1.167, 6.296, 8.91], [0.817, 0.009, 9.708], [4.226, 5.028, 9.719], [4.229, 2.519, 9.708], [0.817, 7.556, 9.714], [0.812, 2.519, 9.712], [4.23, 0.008, 9.709], [0.812, 5.031, 9.711], [4.228, 7.557, 9.715], [1.304, 10.065, 10.698], [3.758, 2.503, 10.709], [1.293, 7.579, 10.711], [3.745, 10.062, 10.7], [3.756, 5.03, 10.719], [1.277, 5.029, 10.713], [3.74, 7.582, 10.707], [1.281, 2.501, 10.713], [0.025, 0.466, 13.046], [0.017, 7.316, 13.12], [0.022, 3.713, 13.126], [2.54, 2.179, 13.3], [2.538, 8.86, 13.32], [0.017, 5.515, 15.332], [0.021, 8.876, 15.409], [0.022, 2.154, 15.412], [2.542, 0.484, 15.51], [2.541, 7.194, 15.488], [2.543, 3.831, 15.489], [0.029, 3.835, 17.862], [2.543, 2.177, 17.898], [0.029, 7.191, 17.862], [2.543, 5.514, 17.907], [0.028, 0.478, 17.882], [2.543, 8.853, 17.896], [2.552, 3.832, 20.292], [0.033, 2.171, 20.26], [2.552, 7.193, 20.291], [0.031, 5.514, 20.247], [2.552, 0.476, 20.276], [0.032, 8.855, 20.26]]}, "structure_relaxed_in_r2scan": {"lattice_angstrom": [[5.035, 0.0, 0.0], [0.0, 10.071, 0.0], [0.045, -3.314, 36.846]], "species": ["Y", "Y", "Y", "Ir", "Ir", "Ir", "Ir", "Ir", "Y", "Y", "Y", "H", "H", "H", "H", "H", "H", "H", "H", "C", "C", "C", "C", "C", "C", "C", "C", "C", "C", "C", "C", "C", "C", "C", "C", "C", "C", "C", "C", "C", "C", "C", "C", "C", "C", "C", "C", "C", "C", "C", "C", "C", "C", "C", "C", "C", "C", "C", "C", "C", "C", "C", "C", "C", "C", "C", "C", "C", "C", "C", "C", "C", "C", "C", "C", "C", "C", "C", "C", "C", "C", "C", "C", "C", "C", "C", "C", "C", "C", "C", "C", "C", "C", "C", "C", "C", "C", "C", "C", "C", "C", "C", "C", "C", "C", "C", "C", "C", "C", "C", "C", "C", "C", "C", "C", "C", "C", "C", "C", "C", "C", "C", "C", "C", "C", "C", "C", "C", "C", "C", "C", "C", "C", "C", "C", "C", "C", "C", "C", "C", "C", "C", "C", "C", "C", "C", "C", "C", "C", "C", "C", "C", "C", "C", "C", "C", "C", "C", "C", "C", "C", "C", "C", "C", "C", "C", "C", "C", "C", "C", "C", "C", "C", "C", "C", "C", "C", "C", "C", "C", "C", "C", "C", "C", "C", "C", "C", "H", "H", "H", "H", "H", "H", "H", "H", "Y", "Y", "Y", "Ir", "Ir", "Ir", "Ir", "Ir", "Y", "Y", "Y", "Y", "Ir", "Y", "Ir", "Y", "Ir", "Y", "Ir", "Y", "Ir", "Y", "Ir"], "cartesian_positions_angstrom": [[-0.012, 0.434, -14.038], [-0.012, 7.138, -14.037], [-0.012, 3.786, -14.06], [2.506, 2.124, -13.973], [2.506, 5.449, -13.973], [2.506, 8.822, -13.92], [-0.013, 5.478, -11.838], [-0.013, 2.095, -11.838], [2.505, 0.554, -11.726], [2.506, 7.019, -11.724], [2.505, 3.786, -11.607], [1.237, 2.54, -8.946], [3.792, -0.002, -8.948], [3.796, 5.02, -8.951], [1.239, 5.023, -8.954], [1.245, 7.557, -8.945], [3.792, 7.561, -8.944], [1.245, 10.067, -8.946], [3.798, 2.538, -8.949], [1.257, 2.97, -7.934], [1.26, 7.998, -7.939], [3.774, 9.625, -7.942], [3.776, 4.59, -7.94], [1.259, 4.592, -7.942], [1.261, 9.623, -7.941], [3.776, 8.002, -7.938], [3.777, 2.968, -7.937], [2.518, 9.981, -7.13], [2.517, 4.945, -7.133], [5.035, 7.638, -7.13], [-0.0, 9.978, -7.13], [2.518, 7.637, -7.133], [5.036, 4.947, -7.131], [-0.002, 2.607, -7.125], [2.518, 2.612, -7.129], [0.001, 6.293, -6.318], [2.518, 1.262, -6.323], [-0.0, 1.256, -6.321], [2.517, 6.291, -6.32], [0.0, 8.807, -6.14], [2.518, 8.808, -6.142], [-0.001, 3.78, -6.139], [2.519, 3.78, -6.137], [3.776, 6.293, -5.393], [3.777, 1.259, -5.393], [1.258, 6.294, -5.391], [1.259, 1.257, -5.393], [1.259, 8.81, -5.291], [3.776, 8.81, -5.291], [3.778, 3.777, -5.286], [1.258, 3.776, -5.29], [3.778, 7.542, -4.451], [3.776, 2.508, -4.449], [3.777, 0.008, -4.451], [3.777, 5.046, -4.449], [1.259, 5.044, -4.45], [1.258, 7.543, -4.45], [1.258, 0.008, -4.451], [1.259, 2.508, -4.451], [2.518, 7.553, -3.561], [2.518, 0.0, -3.561], [2.518, 2.518, -3.561], [2.518, 5.036, -3.561], [0.0, 7.553, -3.561], [0.0, 0.0, -3.561], [0.0, 2.518, -3.561], [5.036, 5.036, -3.561], [2.518, 8.812, -2.67], [2.518, 1.259, -2.67], [2.518, 3.777, -2.67], [2.518, 6.294, -2.67], [0.0, 8.812, -2.67], [0.0, 1.259, -2.67], [5.036, 3.777, -2.67], [5.036, 6.294, -2.67], [3.777, 6.294, -1.78], [3.777, 8.812, -1.78], [3.777, 1.259, -1.78], [3.777, 3.777, -1.78], [1.259, 6.294, -1.78], [1.259, 8.812, -1.78], [1.259, 1.259, -1.78], [1.259, 3.777, -1.78], [3.777, 7.553, -0.89], [3.777, 10.071, -0.89], [3.777, 2.518, -0.89], [3.777, 5.036, -0.89], [1.259, 7.553, -0.89], [1.259, 10.071, -0.89], [1.259, 2.518, -0.89], [1.259, 5.036, -0.89], [0.0, 5.036, 0.0], [0.0, 7.553, 0.0], [0.0, 0.0, 0.0], [0.0, 2.518, 0.0], [2.518, 5.036, 0.0], [2.518, 7.553, 0.0], [2.518, 0.0, 0.0], [2.518, 2.518, 0.0], [0.0, 6.294, 0.89], [0.0, 8.812, 0.89], [0.0, 1.259, 0.89], [5.036, 3.777, 0.89], [2.518, 6.294, 0.89], [2.518, 8.812, 0.89], [2.518, 1.259, 0.89], [2.518, 3.777, 0.89], [1.259, 3.777, 1.78], [1.259, 6.294, 1.78], [1.259, 8.812, 1.78], [1.259, 1.259, 1.78], [3.777, 3.777, 1.78], [3.777, 6.294, 1.78], [3.777, 8.812, 1.78], [3.777, 1.259, 1.78], [1.259, 5.036, 2.67], [1.259, 7.553, 2.67], [1.259, 0.0, 2.67], [1.259, 2.518, 2.67], [3.777, 5.036, 2.67], [3.777, 7.553, 2.67], [3.777, 0.0, 2.67], [3.777, 2.518, 2.67], [2.518, 2.518, 3.561], [2.518, 5.036, 3.561], [2.518, 7.553, 3.561], [2.518, 0.0, 3.561], [5.036, 2.518, 3.561], [5.036, 5.036, 3.561], [5.036, 7.553, 3.561], [0.0, 0.0, 3.561], [2.519, 1.259, 4.447], [2.516, 3.778, 4.445], [2.517, 6.294, 4.446], [2.517, 8.812, 4.444], [-0.001, 3.776, 4.461], [5.036, 1.259, 4.459], [5.035, 6.296, 4.458], [0.002, 8.812, 4.457], [1.275, 1.256, 5.344], [3.758, 3.776, 5.342], [1.275, 3.775, 5.344], [1.274, 6.294, 5.339], [3.762, 1.255, 5.344], [3.761, 6.293, 5.338], [3.761, 8.809, 5.336], [1.276, 8.811, 5.338], [1.273, 5.037, 6.229], [1.272, -0.005, 6.231], [3.761, 2.517, 6.23], [3.76, 5.036, 6.23], [1.272, 2.516, 6.233], [3.761, 7.552, 6.226], [3.763, -0.006, 6.229], [1.272, 7.553, 6.227], [5.034, 2.516, 7.066], [-0.0, -0.002, 7.063], [5.035, 5.036, 7.065], [5.034, 7.551, 7.06], [2.516, 5.037, 7.176], [2.518, 2.516, 7.177], [2.519, -0.002, 7.174], [2.518, 7.549, 7.171], [5.036, 1.255, 7.913], [-0.002, 3.777, 7.914], [5.037, 8.809, 7.913], [5.033, 6.296, 7.916], [2.519, 3.777, 8.102], [2.518, 8.807, 8.099], [2.519, 1.257, 8.101], [2.513, 6.295, 8.101], [3.868, 3.774, 8.909], [1.168, 1.256, 8.904], [3.87, 8.812, 8.909], [1.167, 3.778, 8.908], [3.869, 1.255, 8.902], [1.169, 8.812, 8.907], [3.862, 6.297, 8.904], [1.167, 6.296, 8.903], [0.814, 0.0, 9.72], [4.217, 5.038, 9.714], [4.224, 2.513, 9.711], [0.811, 7.551, 9.716], [0.813, 2.516, 9.714], [4.227, 0.003, 9.719], [0.807, 5.039, 9.714], [4.224, 7.55, 9.719], [1.274, 10.059, 10.719], [3.785, 2.504, 10.721], [1.264, 7.577, 10.719], [3.77, 10.06, 10.719], [3.768, 5.031, 10.719], [1.259, 5.032, 10.718], [3.767, 7.573, 10.72], [1.264, 2.509, 10.719], [0.033, 0.469, 13.222], [0.032, 7.308, 13.311], [0.033, 3.705, 13.316], [2.552, 2.155, 13.454], [2.551, 8.857, 13.445], [0.033, 5.506, 15.512], [0.033, 8.872, 15.574], [0.033, 2.14, 15.576], [2.551, 0.469, 15.667], [2.55, 7.188, 15.631], [2.551, 3.825, 15.634], [0.033, 3.836, 18.016], [2.551, 2.173, 18.053], [0.033, 7.178, 18.016], [2.551, 5.508, 18.034], [0.033, 0.471, 18.035], [2.551, 8.84, 18.052], [2.551, 3.836, 20.424], [0.033, 2.172, 20.395], [2.551, 7.178, 20.424], [0.033, 5.507, 20.41], [2.551, 0.472, 20.409], [0.033, 8.842, 20.395]]}}], "notes_on_the_results": {"notes": ["the search could add or remove atoms at the chemical potentials given, as if from a reservoir, and the interface energy includes what that gained; had the two crystals been their only source, with pure elements left over, the same cells would give 1.74 J/m², or less if those elements reacted in turn"]}, "run_times": ["structure search with the learned potential PET-MAD, 2 runs (114 to 218 atoms): 1,124 to 1,879 s each on 16 vCPUs (AMD EPYC).", "r²SCAN relaxation in our DFT code, 2 runs (114 to 218 atoms): 644 to 664 s each on 16 vCPUs (Intel Xeon).", "r²SCAN single point in our DFT code, 2 runs (114 to 218 atoms): 207 to 864 s each on 16 vCPUs (Intel Xeon)."]}